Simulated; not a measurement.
{"formula": "Ti2NbAs2", "space_group": "P4/mbm", "property": "optical response and colour of a metal", "method": {"name": "r²SCAN", "program": "dft", "known_error": "In our tests on 21 metals, its reflectance near 633 nm missed the measured one by 4 percentage points in the median, but by 19 to 28 in copper, TiN and AuAl₂, and in an earlier test by 38 in VN."}, "notes": ["The spectrum is that of independent particles, without local fields or spin–orbit coupling. The free electrons' damping isn't calculated, but taken as 0.1 eV. The transitions between bands are smeared by 0.1 eV, and their lifetimes, which would smooth peaks and dips, are left out.", "A reflectance is a flat surface's at normal incidence, and the colour is that of its mirror reflection in daylight. They and ε are means over polarisations. The film is free-standing and has that mean ε, and the sunlight is AM1.5G. The sphere is far smaller than the wavelength, and a value for a range is a mean over photon energy.", "The lowest plasmon is taken as the first energy at which ε₁ rises through zero with an ε₂ under 2, or under 5 if that zero is sharp. The strongest peak of energy loss can lie far higher. Over 8 eV ε₁ often grazes zero, so the plasmon can be many eV wide, and another zero could have counted. Its energy hasn't been tested against measurement."], "structure": {"cell": {"a": 6.87, "c": 3.446}, "sites": [["Ti", "4g", 0.1515, 0.6515, 0], ["Nb", "2b", 0, 0, 0.5], ["As", "4h", 0.3536, 0.8536, 0.5]], "relaxed_in": "r²SCAN", "starting_structure": "a calculated one from the Alexandria database"}, "values": {"unscreened_plasma_energy_of_free_electrons_eV": 3.61, "least_unscreened_plasma_energy_over_polarisations_eV": 2.82, "polarisation_of_plasmon_and_onset": "across c", "lowest_plasmon_eV": 20.06, "interband_onset_eV": null, "reflectance_percent": {"450 nm": 46, "550 nm": 50, "633 nm": 52, "650 nm": 52}, "permittivity_at_633_nm": {"ε1": 0.58, "ε2": 19}, "interband_ε2": {"0.5 eV": 74, "0.75 eV": 52, "1 eV": 40, "1.25 eV": 28, "1.5 eV": 24, "2 eV": 19, "3 eV": 14, "5 eV": 12}, "colour_CIELAB": {"L*": 76, "a*": 2, "b*": 5, "C*": 5}, "sunlight_absorbed_by_an_opaque_piece_percent": 43, "daylight_through_a_10_nm_film_percent": 27, "width_of_hyperbolic_range_eV": 0.0, "absorption_of_a_small_sphere_in_water_um2_per_um3": {"400 to 700 nm": 15, "700 to 1350 nm": 5.5}, "mean_interband_ε2_from_800_to_2500_nm": 41}, "ground_state": {"method": "r²SCAN", "program": "dft", "energy_above_hull_meV_per_atom": 83, "magnetic_order": "none"}, "notes_on_the_results": {"notes": ["The free electrons' plasma energy is 3.61 eV (3.9 across c and 2.8 along c). The plasmon is given for light polarised across c, where the crystal conducts best. That polarisation's ε₁ first rises through zero at 1.79 eV, but with an ε₂ of 17 that is too damped to count as a plasmon. The lowest zero that is sharp, or has little loss, is the plasmon at 20.06 eV.", "Up to 8 eV, the mean ε₂ of the transitions between bands has a local peak of 13 at 5.2 eV. For light polarised across c, the ε₂ of the transitions between bands is already over 1 at 0.3 eV, the lowest energy that is looked at, so no onset is given. A clear window, in which it stays under 1 just above the plasmon, is looked for only where the plasmon lies under 5 eV.", "At 633 nm, by axis, ε is 1.3 + 19i across c and −0.82 + 20i along c. Depending on the polarisation, it reflects 51% across c and 54% along c, a contrast of 3 points.", "The absorption of a small sphere of it in water has no strong, clear peak between 0.5 and 5 eV, but rises to 37 μm² per μm³ by 5 eV. The sphere's plasmon needs ε₁ near −3.5 and a small ε₂.", "From 1.22 eV to 1.59 eV, ε₁ is negative for one polarisation and positive for another, and that is the widest of several such stretches. But to count as hyperbolic it has to be larger in size than ε₂ in both, and no such range is 0.05 eV wide. Within that stretch it comes nearest at 1.40 eV, where ε is −6.7 + 26i across c and 4.3 + 26i along c."]}, "run_times": {"this_property": ["r²SCAN single point with independent-particle optics (10 atoms, 400 k-points, 200-point k-mesh for the optics, 148 bands, k·p interpolation between the k-points): 83 s on 4 vCPUs (Intel Xeon)."]}}